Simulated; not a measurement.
{"formula": "Nb5AlAs2", "space_group": "I4/mcm", "property": "optical response and colour of a metal", "method": {"name": "r²SCAN", "program": "dft", "known_error": "In our tests on 21 metals, its reflectance near 633 nm missed the measured one by 4 percentage points in the median, but by 19 to 28 in copper, TiN and AuAl₂, and in an earlier test by 38 in VN."}, "notes": ["The spectrum is that of independent particles, without local fields or spin–orbit coupling. The free electrons' damping isn't calculated, but taken as 0.1 eV. The transitions between bands are smeared by 0.1 eV, and their lifetimes, which would smooth peaks and dips, are left out.", "A reflectance is a flat surface's at normal incidence, and the colour is that of its mirror reflection in daylight. They and ε are means over polarisations. The film is free-standing and has that mean ε, and the sunlight is AM1.5G. The sphere is far smaller than the wavelength, and a value for a range is a mean over photon energy.", "The lowest plasmon is taken as the first energy at which ε₁ rises through zero with an ε₂ under 2, or under 5 if that zero is sharp. The strongest peak of energy loss can lie far higher. Over 8 eV ε₁ often grazes zero, so the plasmon can be many eV wide, and another zero could have counted. Its energy hasn't been tested against measurement."], "values": {"unscreened_plasma_energy_of_free_electrons_eV": 3.15, "least_unscreened_plasma_energy_over_polarisations_eV": 2.85, "polarisation_of_plasmon_and_onset": "along c", "lowest_plasmon_eV": 20.69, "interband_onset_eV": null, "reflectance_percent": {"450 nm": 53, "550 nm": 55, "633 nm": 57, "650 nm": 58}, "permittivity_at_633_nm": {"ε1": 1.2, "ε2": 26}, "interband_ε2": {"0.5 eV": 69, "0.75 eV": 54, "1 eV": 44, "1.25 eV": 36, "1.5 eV": 35, "2 eV": 25, "3 eV": 17, "5 eV": 11}, "colour_CIELAB": {"L*": 79, "a*": 0, "b*": 2, "C*": 2}, "sunlight_absorbed_by_an_opaque_piece_percent": 41, "daylight_through_a_10_nm_film_percent": 18, "width_of_hyperbolic_range_eV": 0.0, "absorption_of_a_small_sphere_in_water_um2_per_um3": {"400 to 700 nm": 12, "700 to 1350 nm": 3.9}, "mean_interband_ε2_from_800_to_2500_nm": 46}, "structure": {"cell": {"a": 10.148, "c": 5.174}, "sites": [["Nb", "4b", 0, 0.5, 0.25], ["Nb", "16k", 0.0762, 0.2234, 0], ["Al", "4a", 0, 0, 0.25], ["As", "8h", 0.1657, 0.6657, 0]], "relaxed_in": "r²SCAN", "starting_structure": "a guess, made by putting other elements into another crystal's structure, and relaxing or resizing it with learned potentials"}, "ground_state": {"method": "r²SCAN", "program": "dft", "energy_above_hull_meV_per_atom": 0, "magnetic_order": "none"}, "notes_on_the_results": {"notes": ["The free electrons' plasma energy is 3.15 eV (2.8 across c and 3.7 along c). The plasmon is given for light polarised along c, where the crystal conducts best. That polarisation's ε₁ first rises through zero at 0.97 eV, but with an ε₂ of 45 that is too damped to count as a plasmon. The lowest zero that is sharp, or has little loss, is the plasmon at 20.69 eV.", "For light polarised along c, the ε₂ of the transitions between bands is already over 1 at 0.3 eV, the lowest energy that is looked at, so no onset is given. A clear window, in which it stays under 1 just above the plasmon, is looked for only where the plasmon lies under 5 eV.", "The absorption of a small sphere of it in water has no strong, clear peak between 0.5 and 5 eV, but rises to 46 μm² per μm³ by 5 eV. The sphere's plasmon needs ε₁ near −3.5 and a small ε₂.", "From 3.48 eV to 4.09 eV, ε₁ is negative for one polarisation and positive for another, and that is the widest of several such stretches. But to count as hyperbolic it has to be larger in size than ε₂ in both, and no such range is 0.05 eV wide. Within that stretch it comes nearest at 3.96 eV, where ε is 1.1 + 14i across c and −1.7 + 12i along c."]}, "run_times": {"this_property": ["r²SCAN single point with independent-particle optics (16 atoms, 320 k-points, 80-point k-mesh for the optics, 229 bands, k·p interpolation between the k-points): 2.0 min on 4 vCPUs (AMD EPYC)."]}}